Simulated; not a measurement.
{"formula": "ScSb3Te6", "space_group": "R-3m", "property": "Seebeck coefficient against doping and temperature", "of": {"carriers": "electrons"}, "method": {"name": "Boltzmann equation at a constant relaxation time, on HSE06's bands with spin–orbit coupling, as our own script fitted them to its levels and r²SCAN's", "program": "The DFT code and BoltzTraP2 26.3.1", "known_error": "In our tests on 16 doped crystals with gaps under 1 eV in r²SCAN, it missed 66 measured coefficients by 20 μV/K in the median, and nine in ten by under 70. Our checks add no k-points between the lines that a note describes, so a value can occasionally be off by several times what they show, above all where many bands cross near an edge, as in a supercell."}, "notes": ["Each mass is that of one parabolic band with as many electrons and the same conductivity or Seebeck coefficient. Those are of the electrons alone, and count the undoped crystal's own among them.", "While one sign of carrier conducts, the coefficient depends on how the relaxation time changes with energy, and not on its length. The second set of values has scattering in proportion to the density of states, which in doped crystals missed measurements by more, nearly always falling short, and sometimes had the wrong sign.", "The highest power factor is sought among the dopings of 10¹⁷ to 10²¹ per cm³ that give the coefficient the carriers' own sign, and leave the Fermi level within 0.5 eV of the gap.", "Doping only moves the Fermi level in the static crystal's bands, which is crude at 10²¹ per cm³. Phonon drag and polarons are left out, and whether the crystal can be so doped or so heated isn't calculated.", "The remaining notes are on the crystal's structure and ground state.", "Without spin–orbit coupling, a narrow gap in r²SCAN+rVV10 of a compound of Sb, Te, Hg or Tl can be too wide as well as too narrow."], "caution": "Some of these results are doubtful; see the notes after them.", "values": {"net_doping_per_cm3": [1e+18, 1e+19, 1e+20, 1e+21], "seebeck_coefficient_microvolt_per_K": {"300 K": [-501, -306, -130, -40], "600 K": [-599, -402, -214, -78], "900 K": [-346, -454, -270, -109]}, "seebeck_coefficient_with_scattering_by_density_of_states_microvolt_per_K": {"300 K": [-415, -229, -82, 9], "600 K": [-527, -331, -147, -14], "900 K": [-376, -384, -198, -43]}, "seebeck_coefficient_by_axis_microvolt_per_K": {"a": {"300 K": [-502, -307, -130, -39], "600 K": [-599, -402, -214, -76], "900 K": [-390, -455, -269, -107]}, "c": {"300 K": [-431, -240, -112, -96], "600 K": [-594, -413, -249, -145], "900 K": [401, -424, -339, -182]}}, "conductivity_over_relaxation_time_1e18_per_ohm_m_s": {"300 K": [0.067, 0.66, 5.7, 33], "600 K": [0.051, 0.51, 4.7, 31], "900 K": [0.079, 0.41, 3.8, 28]}, "conductivity_over_relaxation_time_by_axis_1e18_per_ohm_m_s": {"a": {"300 K": [0.099, 0.97, 8.5, 49], "600 K": [0.076, 0.75, 7.0, 45], "900 K": [0.11, 0.6, 5.7, 41]}, "c": {"300 K": [0.0038, 0.034, 0.19, 1.9], "600 K": [0.0022, 0.021, 0.19, 2.1], "900 K": [0.013, 0.022, 0.2, 2.2]}}, "undoped_seebeck_coefficient_microvolt_per_K": {"600 K": -112, "900 K": -104}, "undoped_seebeck_coefficient_with_scattering_by_density_of_states_microvolt_per_K": {"600 K": -234, "900 K": -213}, "undoped_seebeck_coefficient_by_axis_microvolt_per_K": {"a": {"600 K": -218, "900 K": -173}, "c": {"600 K": 811, "900 K": 554}}, "undoped_conductivity_over_relaxation_time_1e18_per_ohm_m_s": {"600 K": 0.0021, "900 K": 0.065}, "undoped_conductivity_over_relaxation_time_by_axis_1e18_per_ohm_m_s": {"a": {"600 K": 0.0029, "900 K": 0.088}, "c": {"600 K": 0.00066, "900 K": 0.018}}, "undoped_carriers_of_each_sign_per_cm3": {"600 K": 2.4e+16, "900 K": 9.5e+17}, "fermi_level_above_the_conduction_band_bottom_eV": {"300 K": [-0.08, -0.02, 0.06, 0.25], "600 K": [-0.23, -0.11, 0.02, 0.23], "900 K": [-0.37, -0.23, -0.04, 0.2]}, "conductivity_mass_in_electron_masses": {"300 K": [0.42, 0.43, 0.49, 0.84], "600 K": [0.55, 0.56, 0.6, 0.91], "900 K": [0.7, 0.7, 0.73, 1.0]}, "seebeck_mass_in_electron_masses": {"300 K": [1.1, 1.1, 1.1, 1.3], "600 K": [1.1, 1.1, 1.2, 1.3], "900 K": [1.2, 1.2, 1.2, 1.3]}, "highest_power_factor_over_relaxation_time_1e10_W_per_m_K2_s": {"300 K": 9.9, "600 K": 24, "900 K": 37}, "doping_at_that_power_factor_per_cm3": {"300 K": 7e+19, "600 K": 2e+20, "900 K": 4e+20}, "seebeck_coefficient_at_that_power_factor_microvolt_per_K": {"300 K": -156, "600 K": -152, "900 K": -162}, "gap_of_these_bands_eV": 0.87}, "structure": {"cell": {"a": 8.486, "c": 31.159}, "sites": [["Sc", "6c", 0, 0, 0.3897], ["Sb", "18h", 0.166, 0.834, 0.9348], ["Te", "3a", 0, 0, 0], ["Te", "6c", 0, 0, 0.2133], ["Te", "9e", 0.5, 0, 0], ["Te", "18h", 0.1575, 0.8425, 0.5524]], "relaxed_in": "r²SCAN+rVV10", "starting_structure": "an ordered model of a disordered alloy, made by putting other elements into a structure from the Materials Project or the Crystallography Open Database and relaxing it with the learned potential PET-OMat"}, "ground_state": {"method": "r²SCAN+rVV10", "program": "dft", "energy_above_hull_meV_per_atom": 8, "magnetic_order": "none"}, "notes_on_the_results": {"notes": ["The bands are r²SCAN's, corrected by a fit to HSE06's own levels at 46 k-points. Near the edges the fit misses a point that is left out of it by about 8 meV, on average.", "The bands have a gap of 0.87 eV, against a gap of 0.63 eV in r²SCAN with spin–orbit coupling. HSE06 was made self-consistent on a thin k-mesh, which can widen a narrow gap by about 0.05 eV.", "Within 0.3 eV of their bottom, the conduction bands have minima at Γ (one valley), at the zone-boundary point k = (0, 0, 1.5) (one valley, shared by 2 bands, 0.01 eV higher), at Γ (one valley, 0.02 eV higher), at Γ (one valley, 0.11 eV higher) and further off at other points. Here k is in the reciprocal axes of the conventional cell. Valleys with a barrier of under 15 meV between them count as one. Where two bands cross, the interpolation can make the crossing look like a valley.", "The sums count the calculated bands' states within 1.2 eV of the band edges, with BoltzTraP2's limit on the Fermi function's argument (fd._FD_XMAX) set to 60. For the second set, our script finds the mean squared velocity at each energy in bins of 0.005 meV, on up to eight randomly shifted k-meshes.", "BoltzTraP2 interpolated the bands from 400 k-points that symmetry leaves distinct, and misses further points near the edges by about 2 meV. The crystal's lattice planes lie up to 10.4 Å apart, so each k-point near a band edge was put on a line of 12 across the zone, at right angles to those planes. As a check, the sums were repeated with lines of half as many, and with a Fourier series that is smoother from one line to the next, each time with other random shifts. That changes the given tables of Seebeck coefficients and conductivities by 4% or less, with a coefficient's size taken as at least 86 μV/K and at most 500.", "The undoped crystal's own electrons and holes change the coefficient by 10 μV/K or more up to 10¹⁸ per cm³ at 900 K, and the second set's often at heavier doping and lower temperature too. Those values hang on the gap, and on giving electrons and holes the same relaxation time.", "The undoped values hang on the gap, and the coefficient above all on the assumption that electrons and holes have the same relaxation time. At 600 K they hold only for a perfect crystal, since a real one's defects can outnumber so few carriers. At 300 K so few carriers cross the gap that they aren't given.", "The values without an axis are for grains of all orientations side by side. It can conduct under 5% as well along c as it does at best, so the coefficient there is of little use, and a few carriers of the other sign can set it."]}, "run_times": {"this_property": ["r²SCAN single point (20 atoms, 16 k-points): 10 s on 4 vCPUs (AMD EPYC).", "r²SCAN single point (20 atoms, 108 k-points): 12 s on 16 vCPUs (AMD EPYC).", "r²SCAN single point with band energies, 2 runs (20 atoms, 49 k-points): 12 s (bands at 19 k-points) and 15 s (bands at 39 k-points) on 16 vCPUs (AMD EPYC).", "r²SCAN+SOC single point with band energies, 14 runs (20 atoms, 36 k-points): from 21 s (bands at 4 k-points) to 11 min (bands at 44 k-points) on 16 vCPUs, summing to 31 min.", "Gaussian-process model of a hybrid's correction to the bands, 4 runs: 1 to 2 s each on 4 vCPUs (AMD EPYC), summing to 6 s.", "HSE06+SOC single point with band energies, 7 runs (20 atoms, 2×2×2 k-mesh, bands at 6 k-points, light settings): 2.2 to 3.4 min each on 32 vCPUs (AMD EPYC), summing to 20 min.", "BoltzTraP2, band interpolation and Boltzmann transport, 3 runs (20 atoms, 16 bands): from 15 s (339 irreducible k-points) to 19 s (400 irreducible k-points) on 4 vCPUs (AMD EPYC), summing to 53 s.", "BoltzTraP2, band interpolation and search for valleys (20 atoms, 16 bands, 144 irreducible k-points): 3 s on 4 vCPUs (AMD EPYC).", "Together these used 19 vCPU-hours."]}}